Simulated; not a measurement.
{"formula": "LaTaO4", "space_group": "Pbca", "property": "dielectric response", "method": {"name": "r²SCAN perturbation theory, at 0 K", "program": "dft"}, "notes": ["The indices and the reflectance, at normal incidence, hold well below the gap and above the vibrations, and the polarisability is by Clausius and Mossotti's relation. A single permittivity is a mean over directions, and the single index and the reflectance follow from the mean electronic permittivity. The principal indices are listed lowest first, and the birefringence is their spread.", "Tensors have x along a and y in the plane of a and b, and a Born tensor is that of the atom at its site's listed position, with a row for each direction of the field. An element's sites are numbered in the structure's order.", "The listed frequencies are harmonic, at Γ and transverse, with each degenerate set given once, and a negative one is imaginary. Stability away from Γ wasn't calculated.", "The values leave out spin–orbit coupling.", "The remaining notes are on the crystal's structure and ground state.", "A real form can lie above another if it is made at high pressure or temperature. DFT can also misrank two forms, as r²SCAN puts rutile above anatase, and hcp Co above bcc.", "In a wide-gap oxide of Ti, V, Nb, Ta, Mo or W, the gap in r²SCAN is typically 0 to 15% below the measured edge of absorption, by our tests."], "values": {"static_permittivity": null, "electronic_permittivity": 4.68, "ionic_permittivity": null, "refractive_index": 2.16, "principal_refractive_indices": [2.127, 2.163, 2.201], "birefringence": 0.074, "reflectance_below_the_gap": 0.135, "electronic_polarisability_Å3_per_formula_unit": 10.9, "static_permittivity_tensor": null, "electronic_permittivity_tensor": [[4.68, 0, 0], [0, 4.84, 0], [0, 0, 4.52]], "born_charges_e": [{"site": "La", "mean": 4.27, "tensor": [[4.35, 0, 0], [0.01, 4.3, -0.05], [0.03, 0.05, 4.18]]}, {"site": "Ta", "mean": 7.19, "tensor": [[7.18, -0.02, 0.21], [-0.04, 7.94, 0.1], [0.17, 0.03, 6.47]]}, {"site": "O1", "mean": -2.96, "tensor": [[-1.5, -0.01, 0.2], [0, -5.99, 0.02], [0.21, 0.02, -1.38]]}, {"site": "O2", "mean": -2.75, "tensor": [[-2.41, -0.03, 0.71], [-0.01, -2.46, 0.06], [0.33, 0.09, -3.4]]}, {"site": "O3", "mean": -2.76, "tensor": [[-2.45, -0.07, 0.65], [-0.05, -2.44, 0.08], [0.24, 0.12, -3.4]]}, {"site": "O4", "mean": -2.99, "tensor": [[-5.17, 0, 0.02], [0, -1.34, -0.04], [0.01, -0.06, -2.47]]}], "infrared_active_frequencies_cm-1": [17, 36, 78, 80, 89, 92, 103, 112, 116, 148, 164, 166, 177, 178, 189, 190, 206, 216, 229, 234, 259, 275, 277, 283, 287, 293, 294, 299, 316, 324, 333, 334, 354, 377, 400, 401, 410, 450, 501, 501, 531, 577, 581, 593, 594, 605, 614, 659, 720, 877, 914], "permittivity_that_each_adds": null, "other_optical_frequencies_cm-1": [-89, -88, 7, 9, 42, 51, 53, 55, 57, 60, 80, 82, 86, 89, 105, 112, 112, 114, 116, 121, 122, 125, 135, 147, 164, 170, 178, 185, 186, 189, 194, 194, 202, 203, 225, 232, 234, 248, 249, 251, 270, 285, 286, 289, 296, 298, 301, 314, 318, 321, 328, 334, 336, 364, 365, 374, 386, 386, 386, 402, 412, 413, 414, 419, 435, 456, 472, 486, 494, 498, 510, 520, 536, 549, 560, 565, 575, 579, 582, 594, 594, 605, 607, 659, 687, 704, 855, 858, 877, 914], "highest_polar_longitudinal_frequency_cm-1": 914}, "measured": ["Measured on LaTaO4 (monoclinic P21/c): electronic permittivity 4.63 (ceramic, 300 K, infrared reflectivity fit).", "Measured on LaTaO4 (P21/c): highest zone-centre phonon 832 cm⁻¹ (polycrystal, 97.5% dense, infrared reflectivity fit)."], "structure": {"cell": {"a": 7.523, "b": 7.962, "c": 11.1}, "sites": [["La", "8c", 0.247, 0.1275, 0.0262], ["Ta", "8c", 0.0003, 0.6156, 0.7503], ["O", "8c", 0.0021, 0.1265, 0.2472], ["O", "8c", 0.07, 0.122, 0.5801], ["O", "8c", 0.0685, 0.6266, 0.5793], ["O", "8c", 0.2499, 0.126, 0.8067]], "relaxed_in": "r²SCAN", "starting_structure": "a calculated one from the Materials Project"}, "ground_state": {"method": "r²SCAN", "program": "dft", "energy_above_hull_meV_per_atom": 19, "magnetic_order": "none"}, "notes_on_the_results": {"notes": ["The static permittivity is too unsure to count as a result. A vibration at Γ is imaginary, at 89i cm⁻¹, so in r²SCAN the crystal would distort, unless zero-point motion or heat holds it. The ions' response holds only at a minimum. Moving the atoms along the vibration at 89i cm⁻¹ would lower the space group to P2_12_12_1. As calculated, the static permittivity would be 117 along a, 59.7 along b and 27.9 along c, with a mean of 68.3.", "The lowest optical vibration's kinetic energy is 83% O and 14% La, and the highest one's 100% O.", "By site, the lowest vibration's kinetic energy is 44% O1, 35% O4 and 14% La.", "The structure's symmetry forbids piezoelectricity.", "The remaining notes are on the crystal's structure and ground state.", "The crystal's structure is within 0.1 Å of space group Pbcm.", "The crystal lies 19 meV per atom above another structure of this formula, a measured one (COD 1528966) in space group P2_1/c."], "on_the_method": {"known_error": "In our tests against measurements, in r²SCAN, electronic permittivities under 5, in transition metals' compounds, were typically 10% off (4 crystals)."}}, "run_times": {"this_property": ["r²SCAN DFPT Γ-point phonons, permittivity and Born charges with their ground state (48 atoms, 18 k-points, further k-points of its own for the field's response): 2.6 min on 16 vCPUs (AMD EPYC)."]}}